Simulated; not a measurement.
{"subject": "Diffusion of one Cu adatom on Si(111), with one Cl on each top Si atom", "series": ["Adatoms on Si(111), with one Cl on each top Si atom, in which the adatom changes"], "substrate": "The cell has Cl₉H₉Si₅₄ and one adatom, in 11.53 × 11.53 Å at 120°, and is 26.1 Å high. The slab was cut from the bulk crystal, with 3 bilayers and an H-capped back. The lowest bilayer and its H are held. Its lattice constants are r²SCAN+rVV10's. The clean slab was relaxed in each semilocal method, also from one random shake, which found nothing lower by over 0.02 eV.", "method": {"r²SCAN+rVV10": "Plane-wave PAW in the DFT code, with a cutoff of 510 eV (the middle of a smooth one), 2 × 2 k-points centred on Γ, Gaussian smearing of 0.01 eV extrapolated to zero, and a dipole correction. Spin is collinear, with a free moment. Each site and saddle is converged to 0.03 eV/Å on DFT's own forces, and each saddle's DFT curvature along its path is negative or nearly zero, unless a doubt says otherwise. Forces had an SCF tolerance of 1e-6 eV an atom, which is looser than the default. Each energy had the default, and the program's search for lower electronic states.", "rev-vdW-DF2": "Converged in the same way in the same cell, with a cutoff of 510 eV. r²SCAN+rVV10's points didn't give its barriers, so it had a search of its own, from those paths.", "PBEsol": "Converged in the same way in the same cell, with a cutoff of 510 eV. Its points began at r²SCAN+rVV10's, and it had no search of its own for other sites or paths.", "HSE06+D3(BJ)": "Single points on r²SCAN+rVV10's structures, at 510 eV, with the search for lower electronic states. D3 has its published weights, under which its coefficients can jump along a path, so the barriers are HSE06's without it. Only each route's highest saddle was repeated.", "search": "The learned potential PET-MAD-S v1.6.0, corrected to this case's 44 r²SCAN+rVV10 points, proposed the structures. From 8 unlike places it found 3 sites and traced 2 paths between sites. Exchange with the surface's atoms isn't covered. Every energy here is DFT's, but which sites a saddle joins, and the stability of each point in other directions, rest on that corrected potential. Routes that stop at a minimum beneath the surface weren't sought.", "left_out": "The energies have no zero-point or thermal part, and no spin–orbit coupling. The cell is neutral, and the surface has no defects but those named."}, "known_errors": ["Against 87 measured barriers on flat faces, mostly of metals, r²SCAN+rVV10's median error is 26% (0.08 eV), more often too high than too low, which misses our mark of 20%. Between cases that share an adatom or a substrate and differ by over 0.1 eV, it has the right order in 169 of 186 pairs, with a mean error of 47% of the mean difference. The measurements have errors too, and those of different laboratories sometimes differ severalfold. Only 9 of them aren't on metals (Ge(001), Si(001), TiO2(110), graphene), and there the median error is 31% (0.09 eV), or 26% in PBEsol.", "Against 26 measured adsorption energies of metal atoms, nearly all on metals, r²SCAN+rVV10's median error is 26% (0.53 eV; always guessing the measured median gives 15%), and it binds too strongly in 21. That misses our mark of 10%.", "A harder search from other starts, begun on another potential, was made for 19 random cases of this sort (4 slower ones, on the less symmetric faces above all, had not ended, and may do worse). It changed 1 of 18 barriers by over 0.03 eV (+0.12 eV), and 3 more had a value in only one of the searches. Rearranged structures are only met by chance, and it met one over 0.1 eV below the usual search's lowest in 4 of those cases. In one its lowest site was 0.1 eV (3%) lower.", "Thicker or wider slabs of this sort weren't tried with an adatom."], "meanings": "An adsorption energy is from the clean slab and the free atom, and is negative where the atom binds. A barrier for hopping is the highest saddle on the lowest route that was found from the adatom's lowest site to a copy of it, less that site's energy. A structure counts as rearranged, and not as a site, if an atom of the slab has left its place, or if the adatom lies over 2 Å below where it would touch the slab from above (by covalent radii). The capping Cl isn't counted in that height, so a site may lie between the caps or under them. At a site no such Cl has come off the slab.", "doubts": ["Some of these results are doubtful; see the notes after them."], "energies_eV": {"barrier for hopping, in the easiest direction": {"r²SCAN+rVV10": 0.068, "rev-vdW-DF2": 0.108, "PBEsol": 0.094, "HSE06": 0.154}, "adsorption energy": {"r²SCAN+rVV10": -2.108, "rev-vdW-DF2": -1.701, "PBEsol": -2.393, "HSE06+D3(BJ)": -1.76}}, "agreement_between_methods": ["The barrier for hopping spans 0.086 eV among these 4 methods, or 81% of their mean size.", "The adsorption energy spans 0.692 eV among these 4 methods, or 35% of their mean size.", "They agree on the sign of each energy that more than one of them gives."], "rates_per_second": {"about": "At 25, 100, 250 and 400 °C, for crossing one copy of that saddle from the site that its barrier counts from, by transition-state theory with no tunnelling or recrossing. Every method takes r²SCAN+rVV10's prefactors, which treat the adatom alone, on a held slab, as a quantum harmonic oscillator. The prefactors haven't been checked against measurements, and an error of 0.1 eV in a barrier changes a rate 49-fold at 25 °C and 5.6-fold at 400 °C.", "hopping, in the easiest direction": {"prefactor": "1.7e12, 1.7e12, 1.7e12, 1.8e12 (from vibrations of 2.8, 3.8 and 3.8 THz at the site, and 3.8 and 6.1 THz across the saddle)", "note": "The barrier is under 3 kT from 25 °C in r²SCAN+rVV10, and from 100 °C in PBEsol, and from 250 °C in rev-vdW-DF2, and from 400 °C in HSE06. The motion is then no longer by separate hops, and the rate is only a scale.", "r²SCAN+rVV10": "1.2e11, 2.1e11, 3.9e11, 5.4e11", "rev-vdW-DF2": "2.6e10, 6.0e10, 1.6e11, 2.7e11", "PBEsol": "4.5e10, 9.3e10, 2.2e11, 3.5e11", "HSE06": "4.3e9, 1.4e10, 5.7e10, 1.2e11", "fastest_over_slowest": "28, 15, 6.7, 4.4"}}, "routes_in_r²SCAN+rVV10": {"barrier for hopping, in the easiest direction": "Routes of this height span the whole plane. On the corrected potential one of them has 3 moves, of 1.8, 0.8 and 1.8 Å, and advances by (-3.8, 0.0) Å."}, "sites_and_saddles_in_r²SCAN+rVV10": {"lowest site": {"nearest_neighbours_A": "3 Cl at 2.31, 1 Si at 2.41, 1 Si at 2.82, 2 Si at 2.83", "height_over_the_clean_slab's_outermost_atom_A": -0.47, "most_displaced_atom_of_the_slab": "Si, by 0.12 Å", "adatom's_Hirshfeld_moment_muB": 0.03, "cell's_moment_muB": 1.0, "highest_filled_and_lowest_empty_level_at_the_sampled_k_points_from_the_vacuum_eV": {"HSE06+D3(BJ)": [-4.31, -4.17]}, "atoms_around_the_adatom_A": "Cu 0.00 0.00 0.00; Cl 0.00 2.26 0.46; Cl -1.96 -1.14 0.45; Cl 1.96 -1.14 0.45; Si 0.00 -0.01 -2.41; Si 0.00 2.24 -1.71; Si -1.94 -1.14 -1.71; Si 1.95 -1.14 -1.71"}, "saddle of the hop": {"energy_over_the_lowest_site_eV": 0.068, "nearest_neighbours_A": "2 Cl at 2.25, 1 Si at 2.39, 2 Si at 2.50", "height_over_the_clean_slab's_outermost_atom_A": -0.68, "most_displaced_atom_of_the_slab": "Cl, by 0.21 Å", "adatom's_Hirshfeld_moment_muB": 0.0, "adatom's_rough_share_of_the_motion_along_the_path": 0.85, "atoms_around_the_adatom_A": "Cu 0.00 0.00 0.00; Cl -2.13 -0.21 0.69; Cl 2.13 -0.21 0.69; Si 0.00 0.95 -2.19; Si -1.98 -0.16 -1.51; Si 1.98 -0.16 -1.51; Cl 0.00 3.00 0.65; Cl 0.00 -3.40 0.67; Si 0.00 3.17 -1.43; Si 0.00 -3.46 -1.41; Si -1.93 -2.40 -2.19; Si 1.94 -2.40 -2.19"}, "other site 1": {"energy_over_the_lowest_site_eV": 0.012, "nearest_neighbours_A": "3 Cl at 2.24", "height_over_the_clean_slab's_outermost_atom_A": 0.01, "most_displaced_atom_of_the_slab": "Si, by 0.12 Å", "adatom's_Hirshfeld_moment_muB": 0.0, "cell's_moment_muB": 0.5, "atoms_around_the_adatom_A": "Cu 0.00 0.00 0.00; Cl 0.00 -2.24 -0.03; Cl -1.94 1.12 -0.03; Cl 1.94 1.12 -0.03; Si 0.00 -2.23 -2.19; Si 1.93 1.12 -2.19; Si -1.93 1.12 -2.19; Si 1.94 -1.12 -2.88; Si -1.94 -1.12 -2.88; Si 0.00 2.24 -2.88"}, "other site 2": {"energy_over_the_lowest_site_eV": 0.021, "nearest_neighbours_A": "2 Cl at 2.35, 2 Si at 2.47, 1 Cl at 2.54, 1 Si at 2.61, 1 Si at 2.91", "height_over_the_clean_slab's_outermost_atom_A": -0.87, "most_displaced_atom_of_the_slab": "Cl, by 0.27 Å", "adatom's_Bader_charge_e": 0.46, "adatom's_Hirshfeld_moment_muB": 0.0, "atoms_around_the_adatom_A": "Cu 0.00 0.00 0.00; Cl 1.65 1.44 0.87; Cl -0.42 -2.15 0.87; Si 1.58 1.38 -1.30; Si -0.41 -2.06 -1.30; Cl -2.08 1.20 0.82; Si 1.51 -0.87 -1.94; Si -2.25 1.30 -1.29; Si -2.33 -0.92 -2.01; Si -0.37 2.48 -2.01; Cl 3.43 -1.98 0.87; Si 3.44 -1.99 -1.20"}}, "in_the_other_searches": {"rev-vdW-DF2": {"lowest site": {"nearest_neighbours_A": "3 Cl at 2.26", "size_of_the_adatom's_moment_muB": 0.0}, "saddle of the easiest hop": {"nearest_neighbours_A": "2 Cl at 2.25, 1 Si at 2.47, 2 Si at 2.56", "size_of_the_adatom's_moment_muB": 0.0}}}, "clean_surface": {"band_edges_on_a_Γ_centred_3x3_mesh_from_the_vacuum_eV": {"r²SCAN+rVV10": [-5.93, -4.74], "HSE06+D3(BJ)": [-6.26, -4.64]}, "the_same_at_the_k_points_of_the_adatom's_runs,_which_can_miss_the_edges": {"r²SCAN+rVV10": [-5.93, -4.74], "HSE06+D3(BJ)": [-6.26, -4.64]}}, "free_atom": {"moment_muB": {"r²SCAN+rVV10": 1.0, "rev-vdW-DF2": 1.0, "PBEsol": 1.0, "HSE06+D3(BJ)": 1.0}}, "notes_on_the_results": {"doubts": ["In r²SCAN+rVV10 the saddle of the hop, other site 1 and other site 2 have partly filled or nearly touching levels, so the energy and moment there may depend on the cell and the k-mesh, and no polaron was sought.", "For the lowest site, the program warned in HSE06+D3(BJ) that the gap may close between the k-points.", "In HSE06+D3(BJ) the saddle of the hop has partly filled or nearly touching levels, so the energy and moment there may depend on the cell and the k-mesh, and no polaron was sought."]}, "run_times": ["r²SCAN+rVV10 relaxation of a clean slab (72 atoms): 63 s on 16 vCPUs (AMD EPYC).", "search for sites and paths on the learned potential PET-MAD-S v1.6.0 (73 atoms): 198 s on 8 vCPUs (AMD EPYC).", "r²SCAN+rVV10 single points that steer the search in the DFT code, 4 runs (73 atoms): 62 to 238 s each on 16 vCPUs (AMD EPYC).", "search for sites and paths on the learned potential PET-MAD-S v1.6.0, corrected to the DFT points so far, 10 runs (73 atoms): 80 to 322 s each on 8 vCPUs (AMD EPYC, Intel Xeon).", "r²SCAN+rVV10 points that settle a minimum, and its search for lower states, in the DFT code, 4 runs (73 atoms): 264 to 566 s each on 16 vCPUs (Intel Xeon, Intel Xeon 6975P-C).", "r²SCAN+rVV10 points that settle a saddle, and its search for lower states, in the DFT code, 4 runs (73 atoms): 157 to 3,858 s each on 16 vCPUs (AMD EPYC, Intel Xeon).", "r²SCAN+rVV10 single point of a clean slab, with the search for lower states, in the DFT code (72 atoms): 93 s on 16 vCPUs (AMD EPYC).", "r²SCAN+rVV10 states of a free atom in the DFT code (1 atoms): 30 s on 8 vCPUs (AMD EPYC).", "r²SCAN+rVV10 single point of a clean slab, for its band edges, in the DFT code (72 atoms): 9 s on one H200.", "r²SCAN+rVV10 single points for the adatom's vibrations in the DFT code, 2 runs (73 atoms): 92 to 303 s each on 16 vCPUs (AMD EPYC).", "rev-vdW-DF2 relaxation of a clean slab, 2 runs (72 atoms): 29 to 135 s each on 16 vCPUs (AMD EPYC).", "rev-vdW-DF2 single point of a clean slab, with the search for lower states, in the DFT code (72 atoms): 70 s on 16 vCPUs (AMD EPYC).", "rev-vdW-DF2 states of a free atom in the DFT code (1 atoms): 20 s on 8 vCPUs (AMD EPYC).", "rev-vdW-DF2 points that settle a minimum, and its search for lower states, in the DFT code, 3 runs (73 atoms): 150 to 371 s each on 16 vCPUs (AMD EPYC, Intel Xeon).", "rev-vdW-DF2 points that settle a saddle, and its search for lower states, in the DFT code, 4 runs (73 atoms): 139 to 642 s each on 16 vCPUs (AMD EPYC, AMD EPYC 9755, Intel Xeon).", "rev-vdW-DF2 single points that steer the search in the DFT code, 3 runs (73 atoms): 23 to 110 s each on 16 vCPUs (AMD EPYC).", "PBEsol relaxation of a clean slab, 2 runs (72 atoms): 15 to 85 s each on 16 vCPUs (AMD EPYC).", "PBEsol single point of a clean slab, with the search for lower states, in the DFT code (72 atoms): 77 s on 16 vCPUs (AMD EPYC).", "PBEsol states of a free atom in the DFT code (1 atoms): 11 s on 8 vCPUs (AMD EPYC).", "PBEsol points that settle a minimum, and its search for lower states, in the DFT code, 3 runs (73 atoms): 82 to 163 s each on 16 vCPUs (AMD EPYC, Intel Xeon).", "PBEsol points that settle a saddle, and its search for lower states, in the DFT code (73 atoms): 187 s on 16 vCPUs (Intel Xeon).", "HSE06+D3(BJ) single point of a clean slab, with the search for lower states, in the DFT code (72 atoms): 25 s on one H200.", "HSE06+D3(BJ) states of a free atom in the DFT code (1 atoms): 29 s on 8 vCPUs (AMD EPYC).", "HSE06+D3(BJ) single point of a clean slab, for its band edges, in the DFT code (72 atoms): 11 s on one H200.", "HSE06+D3(BJ) single points, with the search for lower states, in the DFT code (73 atoms): 687 s on 32 vCPUs (AMD EPYC)."]}